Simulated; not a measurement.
{"formula": "La2Ag2In3", "space_group": "Cmcm", "property": "orbital make-up of the electronic states", "method": {"name": "r²SCAN, with Löwdin's projections of the states", "program": "our DFT code", "known_error": "In our tests on 61 crystals, our DFT code and VASP agreed within 0.05 eV on a centre and 1 point on a share nine times in ten, but another choice of orbitals often changes a share by 10 to 60% of itself, and typically moves a centre by 0.1 eV, or by 0.3 for an early metal's d and 0.7 for a metal's p."}, "notes": ["Our DFT code projects the states on free atoms' orbitals, made orthogonal by Löwdin's method, and our own script averages over energy, so counts and shares are approximate.", "A shell's centre is the mean energy of the middle 80% of its filled states, over all its element's atoms, and its marks are the means around their 10% and 90% points. Its count includes its share of the bonds, so a formally empty shell has one too.", "Energies are from the Fermi level, and states are counted down to −12 eV, or −17 for La 5d, In 5s and In 5p. A shell may have gaps between its marks, so its centre is a mean and needn't be a level. Weight in a distant band can pull a mark far out, and the centre too.", "Densities of states are of both spins, and are converged to about 5%, except beside narrow peaks and in dips. Those at the Fermi level are averaged over about 0.1 eV, so beside a steep edge they take in its tail.", "The rest of the states lies in shells that aren't named, such as most elements' outer s, or in no orbital, as between the atoms. Most metals' empty p shells aren't projected on, so their neighbours' counts and shares take in part of that weight.", "The d shell of La is wide enough to take in part of the neighbours' states, so its weight in the filled states and at the Fermi level can be too high.", "The f shell of La is empty in the free atom, so its count is mixed in from other states, and its weight in the filled states and at the Fermi level depends much on the projection.", "These states are calculated without spin–orbit coupling, which would split In 5p."], "values": {"filled_shells": {"La 5d": {"electrons_per_atom": 2.1, "centre_eV": -1.65, "lower_mark_eV": -5.7, "upper_mark_eV": -0.2}, "La 4f": {"electrons_per_atom": 0.1, "centre_eV": -1.1, "lower_mark_eV": -4.4, "upper_mark_eV": -0.1}, "Ag 4d": {"electrons_per_atom": 9.7, "centre_eV": -4.83, "lower_mark_eV": -5.5, "upper_mark_eV": -4.1}, "In 5s": {"electrons_per_atom": 1.2, "centre_eV": -5.57, "lower_mark_eV": -7.2, "upper_mark_eV": -2.1}, "In 5p": {"electrons_per_atom": 2.3, "centre_eV": -1.8, "lower_mark_eV": -5.3, "upper_mark_eV": -0.2}}, "states_at_the_fermi_level_per_eV_per_atom": 0.87, "mean_states_per_eV_per_atom_in_ranges_from_the_fermi_level": {"−1.5 to 0 eV": 0.71, "−0.3 to 0 eV": 0.9, "0 to 0.3 eV": 0.75, "0 to 1.5 eV": 0.46}, "shares_at_the_fermi_level_percent": {"In 5p": 47, "La 5d": 39, "Ag 4d": 4, "La 4f": 4, "In 5s": 2, "the rest": 6}, "states_at_the_fermi_level_per_eV_per_atom_of_its_element": {"La 5d": 1.18, "La 4f": 0.11, "Ag 4d": 0.12, "In 5s": 0.033, "In 5p": 0.95}}, "structure": {"cell": {"a": 4.694, "b": 20.502, "c": 7.742}, "sites": [["La", "4c", 0, 0.0544, 0.25], ["La", "4c", 0, 0.8395, 0.25], ["Ag", "8f", 0, 0.3097, 0.5591], ["In", "4c", 0, 0.2235, 0.25], ["In", "8f", 0, 0.4374, 0.0685]], "relaxed_in": "r²SCAN", "starting_structure": "a calculated one from the Alexandria database"}, "ground_state": {"method": "r²SCAN", "program": "our DFT code", "energy_above_hull_meV_per_atom": 68, "magnetic_order": "none"}, "notes_on_the_results": {"notes": ["Within 1.5 eV of the Fermi level the density of states, per eV and atom and averaged over about 0.1 eV, is highest (1.03) at −0.40 eV. It stays above half of that from −0.83 to +0.33 eV. Within 1.5 eV of the Fermi level it is lowest (0.16) at +0.85 eV."]}, "run_times": {"this_property": ["Our DFT code, r²SCAN single point with density of states (14 atoms, 320 k-points, 1,764-point k-mesh for the density of states): 2.6 min on 16 vCPUs (Intel Xeon)."]}}